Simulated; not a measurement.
{"formula": "BiPt2Te3", "space_group": "P-3m1", "property": "relaxed structure and formation energy", "method": {"name": "r²SCAN+rVV10", "program": "dft"}, "notes": ["A learned potential took the relaxation's first steps, and DFT finished it. No distortion of lower symmetry was looked for, except any that an order of spins or orbitals brings, so the crystal may be unstable against one.", "The values with spin–orbit coupling rest on a further run, with no atom moved. All the others leave it out. In our tests on four compounds of Pb, formation energies lay 0.12 eV per atom below measured enthalpies on average without the coupling, and 0.03 below with it.", "The hull is built from a list of measured and predicted phases of these elements, in the same method. Most of those were relaxed by a learned potential and then loosely by DFT, which in a few left the potential's cell as it was.", "In our tests the cohesive energies of 22 transition metals missed by 0.4 eV per atom on average, and a compound carries its elements' errors in proportion.", "Without spin–orbit coupling, which lowers free atoms of Tl, Pb, Bi and Po, the cohesive energy is too high.", "The states at the Fermi level are averaged over about 0.1 eV.", "A label such as Pt1 counts that element's sites, in the structure's order.", "The formation energy is relative to rhombohedral Bi, fcc Pt and trigonal Te.", "Our list of phases has no other structure of this formula, so none was compared."], "values": {"formation_energy_eV_per_atom": -0.394, "energy_above_hull_meV_per_atom": 4, "cohesive_energy_eV_per_atom": 4.11, "band_gap_eV": 0.0, "states_at_fermi_level_per_eV_per_atom": 0.4, "unenhanced_sommerfeld_coefficient_mJ_per_K2_per_mol_of_atoms": 0.95, "density_g_per_cm3": 10.71, "volume_Å3_per_atom": 25.38, "magnetic_order": "none", "formation_energy_with_spin_orbit_eV_per_atom": -0.371, "band_gap_with_spin_orbit_eV": 0.0, "states_at_fermi_level_with_spin_orbit_per_eV_per_atom": null, "dimensions_of_bonding": 3, "is_polar": false, "nearest_neighbours_Å": {"Pt–Te": 2.66, "Bi–Pt": 2.82}, "neighbours": {"Bi": "3 Pt at 2.82 Å and 3 Te at 3.35 Å [3 more Te at 3.67 Å]", "Pt1": "6 Te at 2.74 Å [PtTe₆ octahedron, angles 81 to 99°]", "Pt2": "4 Te at 2.66 Å and 2 Bi at 2.82 Å", "Te": "3 Pt (2 at 2.66 and 1 at 2.74 Å) and 1 Bi at 3.35 Å"}, "lowest_mixture_of_other_formulas": [{"formula": "PtTe2", "space_group": "P-3m1", "share_of_atoms": 0.5, "formation_energy_eV_per_atom": -0.427, "structure_is_from": "the Materials Project"}, {"formula": "BiPtTe", "space_group": "P2_13", "share_of_atoms": 0.5, "formation_energy_eV_per_atom": -0.368, "structure_is_from": "the Materials Project"}], "energy_above_that_mixture_meV_per_atom": 4}, "structure": {"cell": {"a": 8.132, "c": 5.318}, "sites": [["Bi", "2d", "1/3", "2/3", 0.2927], ["Pt", "1a", 0, 0, 0], ["Pt", "3e", 0.5, 0, 0], ["Te", "6i", 0.1708, 0.8292, 0.7532]], "relaxed_in": "r²SCAN+rVV10", "before_relaxation": {"source": "a calculated one from the Alexandria database", "space_group": "P-3m1", "cell": {"a": 8.237, "c": 5.383}, "sites": [["Bi", "2d", "1/3", "2/3", 0.2926], ["Pt", "1a", 0, 0, 0], ["Pt", "3e", 0.5, 0, 0], ["Te", "6i", 0.1712, 0.8288, 0.7567]]}}, "notes_on_the_results": {"notes": ["Through its 3 Te, Bi shares edges with 3 Pt, and corners with 3 Pt. Through its 6 Te, Pt1 shares edges with 6 Pt, and corners with 6 Bi. Through its 4 Te, Pt2 shares edges with 2 Bi and 2 Pt, and corners with 4 Pt (Pt–Te–Pt 99°).", "The relaxed crystal is itself among the listed phases, one from Alexandria.", "No lower state came from starting with parallel spins.", "No value is given for the states at the Fermi level with spin–orbit coupling, since the k-mesh may be too coarse for them."], "on_the_method": {"known_error": "On compounds with a large volume per atom in our tests, it missed measured formation enthalpies by 0.06 eV per atom and volumes by 1.7% on average. Its competing phases and elements may have used any of our builds. Put on one zero, their energies agreed within 0.13 meV per atom in nine of ten, but about one magnetic run in fifty ended in another state."}}, "run_times": {"relaxation_and_ground_state": ["The learned potential PET-MAD, first guess at the structure, which DFT may not use (12 atoms): 11 s on 4 vCPUs (Intel Xeon).", "r²SCAN+rVV10 single point, 4 runs (12 atoms): from 12 s to 30 s (both of those: 144 k-points, spin-polarised, light settings) on 4 vCPUs, summing to 75 s.", "r²SCAN+rVV10 relaxation, 2 runs (12 atoms): 47 s (175 k-points, 7 steps) and 50 s (288 k-points, 5 steps) on 4 vCPUs (Intel Xeon 6975P-C).", "r²SCAN+rVV10 single point with band energies (12 atoms, 180 k-points, bands at 123 k-points): 46 s on 4 vCPUs (Intel Xeon 6975P-C).", "r²SCAN+rVV10 single point with density of states (12 atoms, 72 k-points, 576-point k-mesh for the density of states): 39 s on 4 vCPUs (Intel Xeon Platinum 8375C).", "r²SCAN+rVV10+SOC single point with density of states (12 atoms, 72 k-points, 576-point k-mesh for the density of states): 99 s on 16 vCPUs (Intel Xeon).", "Together these used 44 vCPU-minutes."]}}